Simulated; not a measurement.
{"formula": "Cr2N", "space_group": "Pbcn", "property": "electric field gradients and quadrupole couplings", "method": {"name": "r²SCAN", "program": "dft", "known_error": "In our tests on 74 crystals, none a known magnet or with a U, 83 quadrupole couplings lay typically 10% from the measured ones, but small ones can be far off, and in four salts with nearly degenerate d orbitals Fe's Mössbauer splittings were mostly 1.6 to 3 times too large."}, "notes": ["The gradients are for atoms at rest. Vzz is the tensor's principal value of largest size. A coupling is the size of eQVzz/h, for the isotope's tabulated quadrupole moment Q (Stone, IAEA, INDC(NDS)-0833, 2021).", "The gradients are those of the magnetic state, whose order, uneven filling of the orbitals or slight distortion can give a site a gradient or an asymmetry that the structure's symmetry forbids. Where it makes a site's atoms differ, the largest is given. An NQR line leaves out the hyperfine field of that order, which would split it.", "The remaining notes are on the crystal's structure and ground state.", "r²SCAN can give a metal moments that are too large, or that the real one lacks, and can choose the wrong order.", "r²SCAN puts the magnetic metals Cr, Fe and Co too low in energy beside many of their compounds, so this crystal's energy above the hull may be too high."], "caution": "Some of these results are doubtful; see the notes after them.", "structure": {"cell": {"a": 4.529, "b": 5.608, "c": 4.928}, "sites": [["Cr", "8d", 0.2396, 0.1234, 0.0763], ["N", "4c", 0, 0.3738, 0.25]], "relaxed_in": "r²SCAN", "starting_structure": "a calculated one from the Alexandria database"}, "values": {"sites": {"Cr": {"Vzz_1e21_V_per_m2": 3.29, "asymmetry": 0.44, "isotope": "53Cr", "quadrupole_coupling_size_MHz": 11.9, "highest_NQR_line_MHz": 6.16}, "N": {"Vzz_1e21_V_per_m2": -0.79, "asymmetry": 0.53, "Vzz_axis": "towards a neighbouring Cr", "isotope": "14N", "quadrupole_coupling_size_MHz": 0.392, "highest_NQR_line_MHz": 0.347}}}, "ground_state": {"method": "r²SCAN", "program": "dft", "energy_above_hull_meV_per_atom": 127, "magnetic_order": "antiferromagnetic"}, "notes_on_the_results": {"notes": ["By Löwdin's projections, N's p orbital along the axis of Vzz holds 1.43 electrons, and the two across it 1.41 each on average. These counts move charge from anions to cations, so they compare only between sites with like neighbours, and to about 0.03 electron. In our tests an imbalance of under 0.2 electron followed the gradient poorly.", "At Cr, a coarser mesh of k-points may change the gradient by up to a quarter, or by 0.04 × 10²¹ V/m² where it is small.", "The remaining notes are on the crystal's structure and ground state.", "The ground state's bands, in r²SCAN, touch or overlap only slightly, and that functional can close a real gap."]}, "run_times": {"this_property": ["r²SCAN single point with electric field gradients, 2 runs (12 atoms, spin-polarised): 48 s (672 k-points) and 85 s (1,440 k-points) on 16 vCPUs (AMD EPYC).", "r²SCAN single point (12 atoms, 672 k-points, spin-polarised): 58 s on 16 vCPUs (AMD EPYC).", "Together these used 51 vCPU-minutes."]}}